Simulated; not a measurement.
{"formula": "TaVNi", "space_group": "Amm2", "property": "relaxed structure and formation energy", "method": {"name": "r²SCAN", "program": "dft", "known_error": "On alloys and other crystals with few anions or none in our tests, it missed measured formation enthalpies by 0.05 eV per atom and volumes by 1.5% on average. Its competing phases and elements may have used any of our builds. Put on one zero, their energies agreed within 0.13 meV per atom in nine of ten, but about one magnetic run in fifty ended in another state."}, "notes": ["A learned potential took the relaxation's first steps, and DFT finished it. No distortion of lower symmetry was looked for, except any that an order of spins or orbitals brings, so the crystal may be unstable against one.", "The values with spin–orbit coupling rest on a further run, with no atom moved. All the others leave it out.", "The hull is built from a list of measured and predicted phases of these elements, in the same method. Most of those were relaxed by a learned potential and then loosely by DFT, which in a few left the potential's cell as it was.", "In our tests the cohesive energies of 22 transition metals missed by 0.4 eV per atom on average, and a compound carries its elements' errors in proportion.", "The states at the Fermi level are averaged over about 0.1 eV.", "A label such as Ta1 counts that element's sites, in the structure's order.", "The formation energy is relative to bcc Ta, bcc V and ferromagnetic fcc Ni.", "Our list of phases has no other structure of this formula, so none was compared.", "The relaxed crystal is itself among the listed phases, one from the Materials Project."], "structure": {"cell": {"a": 8.008, "b": 4.878, "c": 8.439}, "sites": [["Ta", "4c", 0.1942, 0, 0], ["Ta", "4c", 0.3157, 0, 0.3347], ["V", "2a", 0, 0, 0.4868], ["V", "2b", 0.5, 0, 0.8149], ["V", "4d", 0, 0.2457, 0.2459], ["Ni", "4c", 0.2556, 0, 0.6595], ["Ni", "4e", 0.5, 0.2444, 0.0633]], "relaxed_in": "r²SCAN", "before_relaxation": {"source": "a calculated one from the Materials Project", "space_group": "Amm2", "cell": {"a": 8.061, "b": 4.913, "c": 8.545}, "sites": [["Ta", "4c", 0.1937, 0, 0], ["Ta", "4c", 0.3159, 0, 0.3356], ["V", "2a", 0, 0, 0.4869], ["V", "2b", 0.5, 0, 0.8192], ["V", "4d", 0, 0.2453, 0.2453], ["Ni", "4c", 0.2545, 0, 0.6599], ["Ni", "4e", 0.5, 0.244, 0.0677]]}}, "values": {"formation_energy_eV_per_atom": -0.218, "energy_above_hull_meV_per_atom": 12, "cohesive_energy_eV_per_atom": 5.98, "band_gap_eV": 0.0, "states_at_fermi_level_per_eV_per_atom": 0.86, "unenhanced_sommerfeld_coefficient_mJ_per_K2_per_mol_of_atoms": 2.02, "density_g_per_cm3": 11.71, "volume_Å3_per_atom": 13.74, "magnetic_order": "none", "formation_energy_with_spin_orbit_eV_per_atom": -0.22, "band_gap_with_spin_orbit_eV": 0.0, "states_at_fermi_level_with_spin_orbit_per_eV_per_atom": 0.87, "dimensions_of_bonding": 3, "is_polar": true, "nearest_neighbours_Å": {"V–Ni": 2.36, "V–V": 2.36, "Ni–Ni": 2.38, "Ta–Ni": 2.73}, "neighbours": {"Ta1": "5 Ni (2 at 2.78, 2 at 2.83 and 1 at 2.92 Å), 7 V at 2.86 to 2.93 Å and 4 Ta (2 at 2.97, 1 at 2.99 and 1 at 3.11 Å)", "Ta2": "7 Ni at 2.73 to 2.97 Å, 5 V (1 at 2.84, 2 at 2.86 and 2 at 2.90 Å) and 4 Ta (1 at 2.95, 2 at 2.97 and 1 at 2.99 Å)", "V1 and V3": "4 V at 2.36 to 2.51 Å, 2 Ni at 2.50 to 2.51 Å and 6 Ta at 2.84 to 2.93 Å [icosahedron]", "V2": "6 Ni (2 at 2.36, 2 at 2.41 and 2 at 2.46 Å) and 6 Ta (4 at 2.86 and 2 at 2.90 Å) [icosahedron]", "Ni1": "4 V (1 at 2.36, 2 at 2.50 and 1 at 2.51 Å), 2 Ni at 2.46 Å and 6 Ta at 2.78 to 2.92 Å [icosahedron]", "Ni2": "4 Ni (1 at 2.38, 2 at 2.46 and 1 at 2.49 Å), 2 V at 2.41 and 2.46 Å and 6 Ta (2 at 2.73, 2 at 2.78 and 2 at 2.97 Å) [icosahedron]"}, "lowest_mixture_of_other_formulas": [{"formula": "TaV2", "space_group": "P6_3/mmc", "share_of_atoms": 0.5, "formation_energy_eV_per_atom": -0.136, "structure_is_by_analogy": true}, {"formula": "TaNi3", "space_group": "I4/mmm", "share_of_atoms": 0.4, "formation_energy_eV_per_atom": -0.341, "structure_is_from": "the Materials Project"}, {"formula": "Ta2Ni", "space_group": "I4/mcm", "share_of_atoms": 0.1, "formation_energy_eV_per_atom": -0.253, "structure_is_from": "the Materials Project"}], "energy_above_that_mixture_meV_per_atom": 12}, "notes_on_the_results": {"notes": ["The TaV₂ in the mixture lies 15 meV per atom below a measured form, which is in space group Fd-3m (COD 1527465).", "No lower state came from starting with parallel or opposed spins."]}, "run_times": {"relaxation_and_ground_state": ["The learned potential PET-OMat, first guess at the structure, which DFT may not use (12 atoms): 9 s on 4 vCPUs (AMD EPYC).", "r²SCAN single point, 15 runs (12 atoms): from 18 s (256 k-points, light settings) to 47 s (180 k-points, spin-polarised, light settings) on 4 vCPUs (AMD EPYC), summing to 9.0 min.", "r²SCAN single point, 7 runs: from 17 s (12 atoms, 600 k-points) to 63 s (24 atoms, 128 k-points, spin-polarised, light settings) on 16 vCPUs (AMD EPYC), summing to 4.2 min.", "r²SCAN relaxation (12 atoms, 256 k-points, 6 steps): 22 s on 16 vCPUs (AMD EPYC).", "r²SCAN single point with band energies (12 atoms, 288 k-points, bands at 244 k-points): 25 s on 16 vCPUs (AMD EPYC).", "r²SCAN single point with density of states (12 atoms, 108 k-points, 864-point k-mesh for the density of states): 15 s on 16 vCPUs (AMD EPYC).", "r²SCAN+SOC single point with density of states (12 atoms, 108 k-points, 864-point k-mesh for the density of states): 42 s on 16 vCPUs (AMD EPYC).", "Together these used 2.2 vCPU-hours."]}}